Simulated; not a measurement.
{"formula": "BaSeF", "space_group": "C2/m", "property": "refractive index and optical absorption", "method": {"name": "r²SCAN+rVV10 by independent particles, moved to HSE06's gap, without excitons, local fields, phonons or spin–orbit coupling", "program": "dft", "known_error": "In our tests on 54 crystals with direct gaps over 1.2 eV, it missed the refractive index measured below the gap by 3% on average, while Abbe numbers were about a quarter too high, and absorption near the edge was often only half the measured."}, "notes": ["Local fields, which are strong in a molecule or a molecular ion, would lower the index most along its bonds, and can halve the birefringence.", "The onsets share the error of HSE06's gap. In our tests on 150 semiconductors to which it gave 1 to 4 eV, HSE06 missed the measured gap by 0.3 eV on average, and was up to about 1 eV too narrow in ionic ones.", "Coordinates of k are in the reciprocal axes of the conventional cell.", "The remaining notes are on the crystal's structure and ground state.", "The gap in r²SCAN+rVV10 is typically 20 to 30% too narrow, by our tests."], "values": {"refractive_index_at_long_wavelengths": 2.02, "electronic_permittivity": 4.07, "refractive_index_at_589_nm": 2.08, "refractive_index_at_589_nm_by_polarisation": {"along b": 1.98, "at 25° from c": 2.02, "at 39° from a": 2.24}, "birefringence_at_long_wavelengths": 0.232, "birefringence_at_589_nm": 0.26, "abbe_number": 20, "onset_of_direct_absorption_at_1_per_μm_eV": 3.08, "onset_above_band_gap_eV": 0.15, "onset_of_direct_absorption_at_10_per_μm_eV": 3.54, "direct_absorption_at_589_nm_per_μm": 0, "efficiency_of_an_ideal_solar_cell_0.5_μm_thick_by_direct_absorption_percent": 3.6}, "structure": {"cell": {"a": 6.273, "b": 6.371, "c": 7.453, "beta": 103.78}, "sites": [["Ba", "4i", 0.2073, 0, 0.8008], ["Se", "4i", 0.348, 0, 0.3702], ["F", "4g", 0, 0.238, 0]], "relaxed_in": "r²SCAN+rVV10", "starting_structure": "a calculated one, made by putting other elements into a structure from the Materials Project or the Crystallography Open Database and relaxing it with the learned potential PET-OMat"}, "ground_state": {"method": "r²SCAN+rVV10", "program": "dft", "energy_above_hull_meV_per_atom": 0, "magnetic_order": "none"}, "notes_on_the_results": {"notes": ["Every transition is moved up by 0.79 eV, which makes the least direct gap 2.98 eV, as in HSE06. The band gap in HSE06 is 2.94 eV, and without phonons nothing is absorbed between the two.", "The transition across r²SCAN+rVV10's least direct gap, at a point near k = (0.63, 0, −0.38), is weak: its Kane energy 2|p|²/m is 0.03 eV, as a mean over polarisations. The first transition at that point whose mean Kane energy is 1 eV or more lies 2.87 eV higher.", "Some polarisation reaches 1 per μm at 3.01 eV, and at 3.46 eV all of them do, a spread of 0.45 eV. The first polarisation lies along b and the last nearly perpendicular to the ab plane, 90° apart.", "Up to 10 eV, the mean ε₂, smoothed, has peaks of 0.86 at 3.6 eV, 4.8 at 5.7 eV, 16 at 6.5 eV and 5.8 at 7.4 eV.", "Sunlight (AM1.5G) offers 2.2 mA/cm² above the band gap of 2.94 eV, of which a film 500 nm thick on a mirror, with no reflection at its front, absorbs 1.5. With only the radiative loss of a perfect absorber with that gap, a film's efficiency would be 3.6%."]}, "run_times": {"this_property": ["HSE06 single point with band energies (6 atoms, 75 k-points, bands at 8 k-points): 17 s on 16 vCPUs (Intel Xeon).", "r²SCAN+rVV10 single point with independent-particle optics, 2 runs (6 atoms, 120 k-points): 14 s (1 k-point for the optics, 21 empty bands) and 5.9 min (38 empty bands) on 4 vCPUs (AMD EPYC).", "Together these used 29 vCPU-minutes."]}}